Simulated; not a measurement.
{"stack_from_the_bottom_up": "Mo(110) | Pt2Al3(11-20)", "subject": "The electrical resistance and the adhesion of a clean, sharp join of two conductors, as at the floor of a via in a chip's wiring.", "series": ["Sharp joins with Mo(110) (what changes is the other conductor, and with it the match of the lattices)", "Sharp joins with Pt2Al3(11-20) (what changes is the other conductor, and with it the match of the lattices)"], "method": {"structure": "Plane-wave PAW r²SCAN in our DFT code, at 0 K, with a smooth cutoff centred on 570 eV and no spin–orbit coupling. The slab has 105 atoms and 76 Å², with vacuum beyond it and a dipole correction. Its crystals share one plane lattice, at which each bulk was relaxed along the normal. Each lead's outer planes keep that bulk's spacing, and the upper ones move as one block. The rest was relaxed with 10 k-points in the plane and 0.2 eV of Gaussian smearing, without spin.", "search": "The learned potentials PET-MAD-XS and PET-MAD proposed forms, in 360 relaxations and short anneals. Those varied each crystal's translation and twin, and the number of each lead's atoms at its face (by whole formula units), which come from or go to its bulk. 2 of 2 independent searches ended within 0.01 J/m² of PET-MAD's lowest. r²SCAN relaxed 4 forms, and the lowest that kept both leads' crystals whole is given, whose start PET-MAD had put 0.03 J/m² over its own. The faces, their terminations and orientation, and the repeat were chosen, and not searched. The interfaces were kept sharp, so mixing and reaction weren't tried.", "resistance": "Landauer transmission at zero bias between two semi-infinite perfect crystals, from plane-wave PAW DFT in our DFT code, in r²SCAN, PBEsol, LAK (the meta-GGA of Lebeda, Aschebrock and Kümmel) and PBEsol+SOC (with spin–orbit coupling), all on one structure. The junction's potential comes from a slab of 210 atoms, with about 15 Å or more of each crystal, k-points that span 38 Å or more, a Gaussian smearing of 0.1 eV and no search for lower electronic states. Each crystal's potential comes from a bulk run of its own. The plane waves fade out smoothly around 570 eV in r²SCAN, 330 eV in PBEsol, 570 eV in LAK and 330 eV in PBEsol+SOC. The conductance per area, G, is averaged over the electrons' energies at 300 K, with the atoms at rest, and is summed over 74 inequivalent k-points in r²SCAN, on a fixed mesh of 18×8. With G₁ and G₂ the perfect crystals' ballistic conductances, the specific resistance is 1/G − (1/G₁ + 1/G₂)/2, a formula that takes the arriving electrons' directions to be randomised. 1 fΩ m² is 10⁻¹⁵ Ω m².", "adhesion": "The work of adhesion parts two materials. A bare lead is left with a perfect, pure face, for which any atoms come from or go to its bulk. Each half keeps the stack's plane lattice, and was shaken and relaxed by r²SCAN, with no search for reconstructions. The energies are single points with 22 k-points and 0.15 eV of smearing, extrapolated to none, each with a search for lower electronic states, which tries other magnetic orders in r²SCAN only. PBEsol and RPBE use r²SCAN's structures, scaled evenly to their own mean volume of the two leads."}, "checks_and_errors": {"resistance": "This method missed its lab check. On sharp joins of 27 pairs of elemental metals, the main method differed from the resistances measured in cold, mostly sputtered multilayers by a factor of 1.8 on average, with 16 too high, and several off by over threefold. A magnet counted by a quarter of the sum of its two spins' resistances. Without the 4 pairs that mix most in those samples the mean factor was 1.6. Where two pairs' measurements differ by over 75%, it ordered them rightly 83% of the time. Through a layer of h-BN it was many orders of magnitude under the one measurement, whose transferred sheet may not have been in clean contact. We found no usable measurement for a conducting liner, a residue or a compound's join. As a second code, SIESTA with TBtrans repeated 88 of our smaller junctions in PBEsol, on the same structures and by the same formula. Of those, 53 had a liner or residue, and 81 were drawn at random. It gave no result on 2 more. It hadn't finished 2 more. Our DFT code's whole resistance differed from SIESTA's by a median 1.9%, and by at most 17%.", "adhesion": "Works of adhesion missed our lab check, on 12 similar pairs, nearly all with Cu. Clean cells at 0 K differed from the measurements, most of which were made hot, by 99% of their size on average (10 too high).", "our_tests_of_these_stacks": "In 12 stacks, longer leads with refined k-points moved the resistance by under 4%, but by 9% through graphene. In eight, denser k-points moved the work by under 1%. Relaxing 4 Å more of each lead moved the work by up to 3%, and the resistance by up to 4% in six joins and by 5, 9 and 21% through three crystalline films. In 12 joins drawn at random, a search of twice the effort from another seed found a form over 0.01 J/m² lower once, by 0.02 J/m². Another orientation can change both values far more. ", "limits": "A real join is often rough, mixed or contaminated. A small repeat has no widely spaced misfit dislocations, and fixes the crystals' orientation and strain."}, "layers_in_r²SCAN": {"lower Mo": {"crystal": "bcc", "surface_cells": 11, "principal_strains_in_the_plane_percent": [-0.3, -0.6], "strain_along_the_normal_percent": 0.4}, "upper Pt2Al3": {"crystal": "space group P-3m1", "surface_cells": 2, "principal_strains_in_the_plane_percent": [0.6, 0.3], "strain_along_the_normal_percent": -0.4, "least_angle_between_its_closest_rows_and_those_of_the_crystal_below_deg": 9}, "atoms_added_to_the_lower_and_the_upper_lead's_perfect_face": [0, 0]}, "resistance": {"by_method": {"r²SCAN": {"specific_resistance_fOhm_m2": 2.35, "conductance_per_fOhm_m2": 0.2613, "perfect_crystal's_ballistic_conductance_per_fOhm_m2": {"lower Mo": 1.16, "upper Pt2Al3": 0.476}, "percent_of_channels_reflected": {"lower Mo": 77.5, "upper Pt2Al3": 45.1}, "percent_that_must_reflect_for_want_of_a_channel_at_the_same_wavevector_of_this_cell": {"lower Mo": 59.0, "upper Pt2Al3": 0.0}, "change_in_the_resistance_on_every_other_k_point_percent": -3.8}, "PBEsol": {"specific_resistance_fOhm_m2": 2.3, "conductance_per_fOhm_m2": 0.2657, "perfect_crystal's_ballistic_conductance_per_fOhm_m2": {"lower Mo": 1.2, "upper Pt2Al3": 0.478}, "percent_of_channels_reflected": {"lower Mo": 77.8, "upper Pt2Al3": 44.5}, "percent_that_must_reflect_for_want_of_a_channel_at_the_same_wavevector_of_this_cell": {"lower Mo": 60.0, "upper Pt2Al3": 0.0}, "change_in_the_resistance_on_every_other_k_point_percent": -4.3}, "LAK": {"specific_resistance_fOhm_m2": 2.41, "conductance_per_fOhm_m2": 0.2556, "perfect_crystal's_ballistic_conductance_per_fOhm_m2": {"lower Mo": 1.12, "upper Pt2Al3": 0.474}, "percent_of_channels_reflected": {"lower Mo": 77.2, "upper Pt2Al3": 46.1}, "percent_that_must_reflect_for_want_of_a_channel_at_the_same_wavevector_of_this_cell": {"lower Mo": 58.0, "upper Pt2Al3": 0.0}, "change_in_the_resistance_on_every_other_k_point_percent": -1.7}, "PBEsol+SOC": {"specific_resistance_fOhm_m2": 2.31, "conductance_per_fOhm_m2": 0.2639, "perfect_crystal's_ballistic_conductance_per_fOhm_m2": {"lower Mo": 1.18, "upper Pt2Al3": 0.474}, "percent_of_channels_reflected": {"lower Mo": 77.7, "upper Pt2Al3": 44.3}, "percent_that_must_reflect_for_want_of_a_channel_at_the_same_wavevector_of_this_cell": {"lower Mo": 60.0, "upper Pt2Al3": 0.0}, "change_in_the_resistance_on_every_other_k_point_percent": -3.5}}, "range_across_methods_as_percent_of_their_mean": 4.7, "what_it_adds_to_a_via_of_10_by_10_nm_in_r²SCAN_ohm": 23.5, "specific_resistance_if_the_join_scattered_every_electron_at_random_from_r²SCAN's_leads_fOhm_m2": 1.48}, "adhesion": {"lower Mo | upper Pt2Al3": {"work_of_adhesion_J_m2": {"r²SCAN": 3.19, "PBEsol": 3.39, "RPBE": 2.67}, "work_functions_of_the_parted_faces_in_r²SCAN_eV": {"lower half": 4.56, "upper half": 4.88}}}, "other_low_forms": [{"r²SCAN_energy_over_the_given_form_J_m2": 0.011, "r²SCAN_specific_resistance_fOhm_m2": 2.41}], "with_copper_for_comparison": {"Cu(111) | Mo(110)": {"specific_resistance_fOhm_m2": {"r²SCAN": 1.46, "PBEsol": 1.39, "LAK": 1.53}, "work_of_adhesion_J_m2": {"r²SCAN": 3.58, "PBEsol": 3.82, "RPBE": 2.85}}, "Cu(111) | Pt2Al3(11-20)": {"specific_resistance_fOhm_m2": {"r²SCAN": 0.767, "PBEsol": 0.761, "LAK": 0.769, "PBEsol+SOC": 0.785}, "work_of_adhesion_J_m2": {"r²SCAN": 2.4, "PBEsol": 2.56, "RPBE": 1.78}}}, "bonds_and_charges_in_r²SCAN": {"lower Mo | upper Pt2Al3": {"spacing_of_the_two_first_layers_A": 2.34, "their_ranges_of_heights_A": [0.19, 0.21], "pairs_of_the_two_materials": {"Mo-Al": {"shortest_A": 2.59, "within_3.19_A": {"per_nm2": 22.2, "mean_A": 2.89}}, "Mo-Pt": {"shortest_A": 2.65, "within_3.37_A": {"per_nm2": 18.3, "mean_A": 2.97}}}, "atoms_at_the_interface": {"lower Mo": {"Mo": {"atoms": 11, "mean_bader_charge_e": -0.04}}, "upper Pt2Al3": {"Al": {"atoms": 6, "mean_bader_charge_e": 1.77}, "Pt": {"atoms": 4, "mean_bader_charge_e": -2.63}}}}, "the leads' deeper relaxed planes": {"lower Mo": {"Mo": {"atoms": 22, "mean_bader_charge_e": 0.02}}, "upper Pt2Al3": {"Al": {"atoms": 12, "mean_bader_charge_e": 2.12}, "Pt": {"atoms": 8, "mean_bader_charge_e": -3.17}}}, "net_bader_charge_e_per_nm2": {"lower Mo": -0.2, "upper Pt2Al3": 0.2}}, "structure": {"about": "The relaxed slab. Its first 22 atoms and its next 20 are perfect crystal, which the lower and the upper lead continue.", "cell_A": [[5.2084, 0.0, 0.0], [0.0, 14.6845, 0.0], [0.0, 0.0, 33.0]], "atoms_A": [["Mo", 0.473, 2.67, 8.738], ["Mo", 0.947, 5.34, 8.738], ["Mo", 1.42, 8.01, 8.738], ["Mo", 1.894, 10.68, 8.738], ["Mo", 2.367, 13.35, 8.738], ["Mo", 2.841, 1.335, 8.738], ["Mo", 3.314, 4.005, 8.738], ["Mo", 3.788, 6.675, 8.738], ["Mo", 4.261, 9.345, 8.738], ["Mo", 4.735, 12.015, 8.738], ["Mo", 0.0, 0.0, 8.738], ["Mo", 1.894, 3.337, 6.5], ["Mo", 2.367, 6.007, 6.5], ["Mo", 2.841, 8.677, 6.5], ["Mo", 3.314, 11.347, 6.5], ["Mo", 3.788, 14.017, 6.5], ["Mo", 4.261, 2.002, 6.5], ["Mo", 4.735, 4.672, 6.5], ["Mo", 0.0, 7.342, 6.5], ["Mo", 0.473, 10.012, 6.5], ["Mo", 0.947, 12.682, 6.5], ["Mo", 1.42, 0.667, 6.5], ["Al", 1.035, 9.732, 24.046], ["Al", 1.035, 2.39, 24.046], ["Al", 4.406, 12.187, 24.046], ["Al", 4.406, 4.845, 24.046], ["Al", 2.873, 14.62, 24.046], ["Al", 2.873, 7.278, 24.046], ["Pt", 1.902, 12.18, 24.046], ["Pt", 1.902, 4.838, 24.046], ["Pt", 0.168, 14.627, 24.046], ["Pt", 0.168, 7.285, 24.046], ["Al", 1.035, 13.404, 26.144], ["Al", 1.035, 6.061, 26.144], ["Al", 4.406, 1.173, 26.144], ["Al", 4.406, 8.516, 26.144], ["Al", 2.873, 3.607, 26.144], ["Al", 2.873, 10.949, 26.144], ["Pt", 1.902, 1.166, 26.144], ["Pt", 1.902, 8.509, 26.144], ["Pt", 0.168, 3.614, 26.144], ["Pt", 0.168, 10.956, 26.144], ["Mo", 1.303, 0.576, 15.392], ["Mo", 1.804, 3.325, 15.397], ["Mo", 2.421, 6.028, 15.455], ["Mo", 2.918, 8.708, 15.355], ["Mo", 3.457, 11.378, 15.35], ["Mo", 3.73, 14.047, 15.535], ["Mo", 4.154, 2.034, 15.493], ["Mo", 4.671, 4.735, 15.437], ["Mo", 0.045, 7.372, 15.418], ["Mo", 0.564, 9.978, 15.404], ["Mo", 0.971, 12.607, 15.382], ["Mo", 2.792, 1.326, 13.228], ["Mo", 3.297, 4.001, 13.23], ["Mo", 3.78, 6.673, 13.197], ["Mo", 4.31, 9.346, 13.17], ["Mo", 4.755, 12.019, 13.186], ["Mo", 5.164, -0.002, 13.25], ["Mo", 0.441, 2.678, 13.225], ["Mo", 0.94, 5.349, 13.225], ["Mo", 1.444, 8.008, 13.186], ["Mo", 1.916, 10.671, 13.178], ["Mo", 2.386, 13.356, 13.218], ["Mo", 4.251, 2.002, 10.989], ["Mo", 4.727, 4.668, 10.978], ["Mo", 0.005, 7.335, 10.966], ["Mo", 0.483, 10.014, 10.971], ["Mo", 0.948, 12.694, 10.977], ["Mo", 1.415, 0.674, 10.986], ["Mo", 1.884, 3.338, 10.982], ["Mo", 2.368, 5.998, 10.977], ["Mo", 2.849, 8.674, 10.956], ["Mo", 3.322, 11.354, 10.961], ["Mo", 3.784, 14.024, 10.983], ["Al", 1.298, 13.565, 17.763], ["Al", 0.741, 5.971, 17.688], ["Al", 4.667, 1.074, 17.899], ["Al", 4.341, 8.659, 17.752], ["Al", 3.027, 3.888, 17.702], ["Al", 2.511, 10.861, 17.733], ["Pt", 2.207, 1.326, 17.775], ["Pt", 1.759, 8.351, 17.714], ["Pt", 0.292, 3.487, 17.782], ["Pt", 5.087, 11.253, 17.765], ["Al", 1.157, 2.386, 19.887], ["Al", 0.904, 9.758, 19.751], ["Al", 4.439, 4.824, 19.904], ["Al", 4.319, 12.213, 19.937], ["Al", 2.825, 7.29, 19.819], ["Al", 2.923, -0.008, 19.896], ["Pt", 1.924, 4.856, 19.834], ["Pt", 1.828, 12.188, 19.852], ["Pt", 0.114, 7.287, 19.842], ["Pt", 0.226, 14.611, 19.939], ["Al", 1.035, 6.077, 21.94], ["Al", 1.071, 13.38, 21.999], ["Al", 4.375, 8.496, 21.938], ["Al", 4.436, 1.202, 21.984], ["Al", 2.832, 10.928, 21.949], ["Al", 2.879, 3.63, 21.959], ["Pt", 1.872, 8.519, 21.934], ["Pt", 1.94, 1.176, 21.984], ["Pt", 0.131, 10.939, 21.953], ["Pt", 0.177, 3.617, 21.971]]}, "run_times": ["r²SCAN relaxation of a bulk crystal, in our DFT code (1 atoms): 5 s on 8 vCPUs (AMD EPYC).", "r²SCAN relaxation of a bulk crystal, in our DFT code (5 atoms): 51 s on 16 vCPUs (AMD EPYC).", "r²SCAN relaxation of the bulk crystals on their common plane lattice, in our DFT code (5 atoms): 56 s on 16 vCPUs (AMD EPYC).", "search for the stack's forms with the learned potentials PET-MAD-XS and PET-MAD, 2 runs (105 atoms): 419 to 446 s each on 16 vCPUs (Intel Xeon).", "r²SCAN relaxation of the stack, in our DFT code, 4 runs (105 atoms): 267 to 2,518 s each on 16 vCPUs (AMD EPYC, Intel Xeon).", "r²SCAN single point, in our DFT code, in which at least one calculation stopped for want of memory, 2 runs: 825 to 1,362 s each on 16 vCPUs (AMD EPYC, Intel Xeon).", "r²SCAN single point, in our DFT code, 2 runs (105 atoms): 51 s each on one H100.", "r²SCAN relaxation of one of the parted halves, in our DFT code, 2 runs (50 to 55 atoms): 52 to 174 s each on 16 vCPUs (AMD EPYC, Intel Xeon).", "r²SCAN single point, in our DFT code, 2 runs (50 to 55 atoms): 858 to 2,325 s each on 16 vCPUs (Intel Xeon).", "PBEsol relaxation of a bulk crystal, in our DFT code (1 atoms): 7 s on 8 vCPUs (AMD EPYC).", "PBEsol relaxation of a bulk crystal, in our DFT code (5 atoms): 25 s on 16 vCPUs (AMD EPYC).", "PBEsol single point, in our DFT code, 3 runs (50 to 105 atoms): 290 to 1,381 s each on 16 vCPUs (Intel Xeon).", "RPBE relaxation of a bulk crystal, in our DFT code (1 atoms): 7 s on 8 vCPUs (AMD EPYC).", "RPBE relaxation of a bulk crystal, in our DFT code (5 atoms): 29 s on 16 vCPUs (Intel Xeon).", "RPBE single point, in our DFT code, 2 runs (50 to 55 atoms): 396 to 666 s each on 16 vCPUs (AMD EPYC 9755, Intel Xeon).", "RPBE single point, in our DFT code, in which at least one calculation stopped for want of memory: 251 s on 16 vCPUs (AMD EPYC).", "RPBE single point, in our DFT code (105 atoms): 34 s on one H100.", "r²SCAN transmission in our DFT code, 2 runs (210 atoms): 119 to 125 s each on one H100.", "PBEsol transmission in our DFT code (210 atoms): 83 s on one H100.", "LAK transmission in our DFT code (210 atoms): 123 s on one H100.", "PBEsol+SOC transmission in our DFT code (210 atoms): 409 s on one H100."]}